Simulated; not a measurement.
{"formula": "TiTaNb14", "space_group": "Cmmm", "property": "orbital make-up of the electronic states", "method": {"name": "r²SCAN, with Löwdin's projections of the states", "program": "our DFT code", "known_error": "In our tests on 61 crystals, our DFT code and VASP agreed within 0.05 eV on a centre and 1 point on a share nine times in ten, but another choice of orbitals often changes a share by 10 to 60% of itself, and typically moves a centre by 0.1 eV, or by 0.3 for an early metal's d and 0.7 for a metal's p."}, "notes": ["Our DFT code projects the states on free atoms' orbitals, made orthogonal by Löwdin's method, and our own script averages over energy, so counts and shares are approximate.", "A shell's centre is the mean energy of the middle 80% of its filled states, over all its element's atoms, and its marks are the means around their 10% and 90% points. Its count includes its share of the bonds, so a formally empty shell has one too.", "Energies are from the Fermi level, and states are counted down to −17 eV. A shell may have gaps between its marks, so its centre is a mean and needn't be a level. Weight in a distant band can pull a mark far out, and the centre too.", "Densities of states are of both spins, and are converged to about 5%, except beside narrow peaks and in dips. Those at the Fermi level are averaged over about 0.1 eV, so beside a steep edge they take in its tail.", "The rest of the states lies in shells that aren't named, such as most elements' outer s, or in no orbital, as between the atoms. Most metals' empty p shells aren't projected on, so their neighbours' counts and shares take in part of that weight.", "These states are calculated without spin–orbit coupling, which would split Ta 5d."], "values": {"filled_shells": {"Ti 3d": {"electrons_per_atom": 2.7, "centre_eV": -1.25, "lower_mark_eV": -2.9, "upper_mark_eV": -0.2}, "Ta 5d": {"electrons_per_atom": 3.9, "centre_eV": -1.65, "lower_mark_eV": -3.2, "upper_mark_eV": -0.3}, "Nb 4d": {"electrons_per_atom": 4.3, "centre_eV": -1.64, "lower_mark_eV": -3.3, "upper_mark_eV": -0.3}}, "states_at_the_fermi_level_per_eV_per_atom": 1.42, "mean_states_per_eV_per_atom_in_ranges_from_the_fermi_level": {"−1.5 to 0 eV": 1.53, "−0.3 to 0 eV": 1.71, "0 to 0.3 eV": 1.2, "0 to 1.5 eV": 0.68}, "shares_at_the_fermi_level_percent": {"Nb 4d": 72, "Ti 3d": 8, "Ta 5d": 5, "the rest": 15}, "states_at_the_fermi_level_per_eV_per_atom_of_its_element": {"Ti 3d": 1.83, "Ta 5d": 1.08, "Nb 4d": 1.17}}, "structure": {"cell": {"a": 6.609, "b": 9.334, "c": 9.314}, "sites": [["Ti", "2a", 0, 0, 0], ["Ta", "2b", 0.5, 0, 0], ["Nb", "2c", 0.5, 0, 0.5], ["Nb", "2d", 0, 0, 0.5], ["Nb", "4e", 0.25, 0.25, 0], ["Nb", "4f", 0.25, 0.25, 0.5], ["Nb", "8n", 0, 0.2486, 0.2449], ["Nb", "8o", 0.2506, 0, 0.2526]], "relaxed_in": "r²SCAN", "starting_structure": "a calculated one from the Alexandria database"}, "ground_state": {"method": "r²SCAN", "program": "our DFT code", "energy_above_hull_meV_per_atom": 8, "magnetic_order": "none"}, "notes_on_the_results": {"notes": ["Within 1.5 eV of the Fermi level the density of states, per eV and atom and averaged over about 0.1 eV, is highest (1.95) at the lower end of that range. Within 1.5 eV of the Fermi level it is lowest (0.39) at +1.00 eV."]}, "run_times": {"this_property": ["Our DFT code, r²SCAN single point with density of states (16 atoms, 196 k-points, 1,008-point k-mesh for the density of states): 83 s on 16 vCPUs (Intel Xeon)."]}}